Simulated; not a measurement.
{"title": "The resistivity that dilute Mo adds to CoSi", "method": "Plane-wave PAW DFT in our DFT code, at 570 eV with a Fermi–Dirac smearing of 0.1 eV. In a small cell of 64 sites, r²SCAN relaxed each defect from one or more shaken starts with no symmetry, and the lowest end was searched for lower electronic and magnetic states in each functional but LAK, which is run without spin, and only where r²SCAN finds no moment. A moment that gains under 0.01 eV is dropped. That form, and up to two within 0.2 eV of it, were then relaxed with their symmetry held in a large cell of 216 sites at the crystal's own lattice, which chose between them. The resistivity is that of a lone defect in the infinite metal, to all orders in the large cell's self-consistent potential (on 5×5×5 k-points), and is averaged over its equivalent sites and orientations. One at.% is one defect for each 100 of the crystal's atoms. The final runs, which give the resistivities, moments and energies (but for those of the next lowest ends), have a smearing of 0.03 eV instead, unless a doubt says otherwise. They start from the structures and moments that were found with 0.1 eV, and have no spin where there were no moments. PBEsol, RPBE and LAK take the same structure, scaled to their own volume of the crystal. It's the cold, dilute limit, with no phonons, clusters or Kondo effect, and with no spin–orbit coupling unless that is named.", "our tests": "In our r²SCAN tests on about ten symmetric defects in six good metals, a denser mesh or a smearing of 0.04 eV changed the resistivity by at most 2%, and a cell of half the size by at most 4% (or 5% for one very weak scatterer). On 28 impurities' places, about twice as many fresh starts of the same kinds found nothing lower by more than about 0.01 eV, but other kinds of start often did. The functionals' spread is no bound on the error. In the cases that have a smearing of 0.03 eV and a denser mesh, one or three fewer divisions changed about 1,000 resistivities with no moment by a median 0.1%, and none by over 10%. Of those with a moment, they changed 2 of 164 in compounds by over 10%, and 8 of 57 in elements. In nonmagnetic hosts they changed the cells' moments by a median 6%, and about one in six by over 20%. The lab check had a smearing of 0.1 eV. Where H, B, C, N, O, F, P, S, Cl or Ar stands for a host atom, it was also searched from farther off that site. That found a lower form or pair at about one site in five, as their records say. Other guests had that search only in a few roomy hosts. About 600 of the searched sites also had a wider search in VASP, which led to a still lower form or pair at about 4% of them, so some of the rest probably have one too.", "lab check": "This method passed its lab check on elemental metals. The main method differed from the measured residual resistivities of 67 solutes and vacancies, in 12 elemental metals, by 30% on average, where our limit for passing is 35%. The 6 vacancies were off by a factor of 1.6 on average (5 too high), and the 12 solutes in cobalt by a factor of 1.6 on average (11 too low). The worst was a magnetic solute, too low by a factor of 4.9 in r²SCAN, but within a quarter in three other functionals. The main method differed from 6 less certain values, among them Ru's only two, by a factor of 2.3 on average. We found no measurement for Rh, Ir or a compound.", "host": {"formula": "CoSi", "structure": "B20", "space group": "P2_13 (198)", "a, b and c in r²SCAN, Å": [4.383, 4.383, 4.383]}, "defects": [{"defect": "Mo on the Co site", "the added resistivity in the dilute limit, in µΩ·cm per at.%, as a mean over directions": {"r²SCAN": 737.0, "PBEsol": 689.0, "RPBE": 698.0, "LAK": 765.0}, "the methods' range, as % of their mean": 11, "that resistivity from the small cell, in r²SCAN": {"relaxed": 791.0, "with the host's atoms left on their sites": 731.0}, "the relaxed defect, in r²SCAN": {"nearest atoms' distances from it, Å (and those of their sites in the perfect crystal)": ["1 Si at 2.34 (2.24)", "3 Si at 2.40 (2.30)", "3 Si at 2.51 (2.44)", "3 Co at 2.73 (2.67)", "3 Co at 2.76 (2.72)"], "largest move of a host atom, Å": 0.1, "swelling of the crystal at a fixed number of sites, Å³, from the stress": 10.5, "Bader charge, e": -0.03, "host atoms' median Bader charges, e": {"Co": -0.53, "Si": 0.53}}, "search": {"starts": 1}, "doubts": ["Some of these results are doubtful; see the notes after them."], "notes_on_the_results": {"doubts": ["Defects add very much in this crystal, as they do in semimetals. The value is only the slope at vanishing concentration, with the pure, cold crystal's Fermi level. A whole at.% would shift and blur the bands, and may add far less, as it may at room temperature."]}}, {"defect": "Mo on the Si site", "the added resistivity in the dilute limit, in µΩ·cm per at.%, as a mean over directions": {"r²SCAN": 215.0, "PBEsol": 182.0, "RPBE": 177.0, "LAK": 250.0}, "the methods' range, as % of their mean": 35, "that resistivity from the small cell, in r²SCAN": {"relaxed": 351.0, "with the host's atoms left on their sites": 360.0}, "the relaxed defect, in r²SCAN": {"nearest atoms' distances from it, Å (and those of their sites in the perfect crystal)": ["1 Co at 2.40 (2.21)", "3 Co at 2.40 (2.38)", "3 Co at 2.44 (2.37)", "3 Si at 2.70 (2.67)", "3 Si at 2.74 (2.74)"], "largest move of a host atom, Å": 0.18, "distance from the site's middle, Å": 0.08, "swelling of the crystal at a fixed number of sites, Å³, from the stress": 6.5, "Bader charge, e": 0.77, "host atoms' median Bader charges, e": {"Co": -0.52, "Si": 0.52}}, "search": {"starts": 1}, "doubts": ["Some of these results are doubtful; see the notes after them."], "notes_on_the_results": {"doubts": ["Defects add very much in this crystal, as they do in semimetals. The value is only the slope at vanishing concentration, with the pure, cold crystal's Fermi level. A whole at.% would shift and blur the bands, and may add far less, as it may at room temperature.", "The small cell's value is 63% higher, so the large one's may not have converged.", "In r²SCAN, PBEsol, RPBE and LAK the program warns that the defect's disturbance fills the supercell."]}}], "where it sits": {"about": "Each place's energy over the lowest one's, in eV, with any host atom that it replaces returned to the crystal. Vibrations are left out, and this doesn't say how much dissolves. The energies depend on the host's chemical potentials, and are given at the two outer bounds, where one of its own point defects costs nothing. A compound that forms a second phase first can stop an eV or more short of either. A functional is left out if those defects lack it, or if in it they would form by themselves. A place that is lowest at both bounds is lowest at any composition, and otherwise these don't settle it.", "at the bound that is rich in Co": {"on the Co site": {"r²SCAN": 1.51, "PBEsol": 2.08, "RPBE": 1.6}, "on the Si site": {"r²SCAN": 0.0, "PBEsol": 0.0, "RPBE": 0.0}}, "at the bound that is rich in Si": {"on the Co site": {"r²SCAN": 0.0, "PBEsol": 0.0, "RPBE": 0.0}, "on the Si site": {"r²SCAN": 1.74, "PBEsol": 1.92, "RPBE": 1.78}}, "halfway between those": {"on the Co site": {"r²SCAN": 0.0, "PBEsol": 0.08, "RPBE": 0.0}, "on the Si site": {"r²SCAN": 0.11, "PBEsol": 0.0, "RPBE": 0.09}}}, "series": ["The resistivity of Mo in place of an atom in conductors for wiring (those whose own defects typically add over 60 µΩ·cm per at.%)", "The resistivity of foreign atoms on the Co site of CoSi", "The resistivity of foreign atoms on the Si site of CoSi"], "structures, in r²SCAN": {"crystal": {"primitive vectors, Å": [[4.3829, 0.0, 0.0], [0.0, 4.3829, 0.0], [0.0, 0.0, 4.3829]], "atoms, Å": ["Co 0.6382 0.6382 0.6382", "Co 1.5533 3.7447 2.8296", "Co 3.7447 2.8296 1.5533", "Co 2.8296 1.5533 3.7447", "Si 3.6974 3.6974 3.6974", "Si 2.877 0.6855 1.5059", "Si 0.6855 1.5059 2.877", "Si 1.5059 2.877 0.6855"], "supercell, in primitive vectors": [[3, 0, 0], [0, 3, 0], [0, 0, 3]]}, "Mo on the Co site": {"place in the crystal, Å": [0.638, 0.638, 0.638], "nearest atoms, from there": ["Mo -0.03 -0.03 -0.03", "Si -1.384 -1.384 -1.384", "Si 0.078 0.903 -2.238", "Si 0.903 -2.238 0.078", "Si -2.238 0.078 0.903", "Si 2.301 0.049 0.893", "Si 0.049 0.893 2.301", "Si 0.893 2.301 0.049", "Co 2.215 0.94 -1.309", "Co 0.94 -1.309 2.215", "Co -1.309 2.215 0.94", "Co 0.973 -1.296 -2.236", "Co -2.236 0.973 -1.296", "Co -1.296 -2.236 0.973", "Si 3.06 -1.329 -1.31", "Si -1.31 3.06 -1.329", "Si -1.329 -1.31 3.06", "Co 0.919 3.128 2.21", "Co 3.128 2.21 0.919", "Co 2.21 0.919 3.128", "Co 0.936 3.137 -2.217", "Co 3.137 -2.217 0.936", "Co -2.217 0.936 3.137", "Si 0.054 -3.525 -2.153", "Si -2.153 0.054 -3.525", "Si -3.525 -2.153 0.054"]}, "Mo on the Si site": {"place in the crystal, Å": [3.697, 3.697, 3.697], "nearest atoms, from there": ["Mo 0.046 0.046 0.046", "Co -2.2 0.003 -0.904", "Co 0.003 -0.904 -2.2", "Co -0.904 -2.2 0.003", "Co 0.03 -0.873 2.258", "Co -0.873 2.258 0.03", "Co 2.258 0.03 -0.873", "Co 1.429 1.429 1.429", "Si -2.198 -0.833 1.358", "Si -0.833 1.358 -2.198", "Si 1.358 -2.198 -0.833", "Si -0.815 1.399 2.213", "Si 2.213 -0.815 1.399", "Si 1.399 2.213 -0.815", "Co -3.049 1.325 1.314", "Co 1.314 -3.049 1.325", "Co 1.325 1.314 -3.049", "Si -0.83 -3.033 2.198", "Si -3.033 2.198 -0.83", "Si 2.198 -0.83 -3.033", "Si -0.838 -3.051 -2.225", "Si -3.051 -2.225 -0.838", "Si -2.225 -0.838 -3.051", "Co -2.142 0.042 3.516", "Co 0.042 3.516 -2.142", "Co 3.516 -2.142 0.042"]}}, "run_times": ["r²SCAN relaxation of the perfect crystal in our DFT code (8 atoms): 13 s on 8 vCPUs (AMD EPYC).", "r²SCAN relaxations from several starts, without symmetry, in our DFT code, 2 runs (64 atoms): 694 to 1,544 s each on 16 vCPUs (Intel Xeon 6975P-C).", "r²SCAN search for lower electronic states in our DFT code, 2 runs (64 atoms): 676 to 1,898 s each on 16 vCPUs (Intel Xeon, Intel Xeon 6975P-C).", "PBEsol stresses of the perfect crystal, for its volume, in our DFT code (8 atoms): 18 s on 8 vCPUs (AMD EPYC).", "PBEsol search for lower electronic states in our DFT code, 2 runs (64 atoms): 124 to 299 s each on 16 vCPUs (AMD EPYC, Intel Xeon).", "RPBE stresses of the perfect crystal, for its volume, in our DFT code (8 atoms): 19 s on 8 vCPUs (AMD EPYC).", "RPBE search for lower electronic states in our DFT code, 2 runs (64 atoms): 170 to 214 s each on 16 vCPUs (AMD EPYC, Intel Xeon 6975P-C).", "r²SCAN relaxation in our DFT code, 2 runs (216 atoms): 503 to 653 s each on 16 vCPUs (AMD EPYC 9755, Intel Xeon Platinum 8488C).", "r²SCAN residual resistivity in our DFT code, 8 runs (64 to 216 atoms): 16 to 82 s each on one H100.", "r²SCAN single point on the perfect supercell in our DFT code, 2 runs (64 to 216 atoms): 18 to 170 s each on 16 vCPUs (Intel Xeon).", "r²SCAN single point on the perfect supercell in our DFT code (216 atoms): 10 s on one H100.", "PBEsol residual resistivity in our DFT code, 4 runs (216 atoms): 22 to 74 s each on one H100.", "PBEsol single point on the perfect supercell in our DFT code (216 atoms): 205 s on 16 vCPUs (Intel Xeon).", "PBEsol single point on the perfect supercell in our DFT code (216 atoms): 46 s on one H100.", "RPBE residual resistivity in our DFT code, 4 runs (216 atoms): 56 to 77 s each on one H100.", "RPBE single point on the perfect supercell in our DFT code (216 atoms): 93 s on 16 vCPUs (Intel Xeon).", "RPBE single point on the perfect supercell in our DFT code (216 atoms): 13 s on one H100.", "LAK stresses of the perfect crystal, for its volume, in our DFT code (8 atoms): 24 s on 8 vCPUs (AMD EPYC).", "LAK residual resistivity in our DFT code, 4 runs (216 atoms): 36 to 47 s each on one H100.", "r²SCAN stresses of the perfect crystal, for its volume, in our DFT code (8 atoms): 35 s on 8 vCPUs (AMD EPYC)."]}